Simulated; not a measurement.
{"formula": "C14H15ClO2", "space_group": "P2_1", "property": "effective masses", "method": {"name": "r²SCAN+rVV10 without spin–orbit coupling or phonons, as the bare bands' conductivity masses, averaged over each edge's carriers at 300 K", "program": "The DFT code and BoltzTraP2 26.3.1"}, "notes": ["A carrier's mass is the harmonic mean over directions.", "The distance to the next band is the least at one k-point, among the states within 0.1 eV of the edge.", "A density-of-states mass gives the effective density of states at 300 K, and can lie under the conductivity mass where a band isn't parabolic.", "Values are capped at 50 mₑ. A heavier mass is only rough, and the interpolation's noise can make it far too light.", "Coordinates of k are in the reciprocal axes of the conventional cell.", "The remaining notes are on the crystal's structure and ground state.", "In a crystal of molecules, the gap in r²SCAN+rVV10 was typically 35 to 45% narrower than by G₀W₀ in our tests."], "caution": "Some of these results are doubtful; see the notes after them.", "values": {"electron_mass_mₑ": 14, "electron_masses_by_direction_mₑ": {"along a": 7.3, "along b": 13, "normal to the ab plane": "over 50"}, "electron_density_of_states_mass_mₑ": 8.2, "effective_density_of_conduction_states_at_300_K_per_cm3": 5.9e+20, "conduction_bottom_at": "zone-boundary point k = (0.5, 0, −0.5)", "distance_to_the_next_conduction_band_eV": 0.0, "hole_mass_mₑ": 13, "hole_masses_by_direction_mₑ": {"along b": 9.5, "at 31° from the normal to the bc plane": 10, "at 8° from [10−1]": 40}, "hole_density_of_states_mass_mₑ": 12, "effective_density_of_valence_states_at_300_K_per_cm3": 1.1e+21, "valence_top_at": "near k = (0.5, 0.25, −0.5)", "distance_to_the_next_valence_band_eV": 0.0}, "structure": {"cell": {"a": 6.434, "b": 6.304, "c": 14.415, "beta": 96.24}, "sites": [["C", "2a", 0.014, -0.0055, 0.1441], ["C", "2a", 0.0185, 0.8932, 0.3151], ["C", "2a", 0.0168, 0.1495, 0.6876], ["C", "2a", 0.0292, 0.5692, 0.4125], ["C", "2a", 0.0776, 0.5, 0.7725], ["C", "2a", 0.0892, 0.5734, 0.9384], ["C", "2a", 0.1329, 0.5386, 0.2524], ["C", "2a", 0.2457, 0.6368, 0.4501], ["C", "2a", 0.253, 0.9379, 0.3416], ["C", "2a", 0.2719, 0.5992, 0.7727], ["C", "2a", 0.2866, 0.661, 0.9369], ["C", "2a", 0.3611, 0.5795, 0.2939], ["C", "2a", 0.3669, 0.7324, 0.3776], ["C", "2a", 0.3773, 0.6806, 0.8542], ["H", "2a", 0.0259, 0.3953, 0.4151], ["H", "2a", 0.0187, 0.5625, 1.0032], ["H", "2a", 0.0614, 0.4544, 0.6271], ["H", "2a", 0.0819, 0.1259, 0.5407], ["H", "2a", 0.0994, 0.3691, 0.2514], ["H", "2a", 0.1064, 0.5933, 0.1802], ["H", "2a", 0.1674, 0.9255, 0.1418], ["H", "2a", 0.1789, 0.1154, 0.7144], ["H", "2a", 0.3262, 0.9851, 0.2792], ["H", "2a", 0.3406, 0.6122, 0.7075], ["H", "2a", 0.4205, 0.1221, 0.4301], ["H", "2a", 0.4395, 0.4315, 0.3162], ["H", "2a", 0.4514, 0.652, 0.2421], ["H", "2a", 0.4731, 0.2689, 0.5933], ["H", "2a", 0.5298, 0.754, 0.8545], ["O", "2a", 0.2717, 0.1035, 0.4081], ["O", "2a", 0.3135, 0.6174, 0.5326], ["Cl", "2a", 0.4297, 0.7348, 0.041]], "relaxed_in": "r²SCAN+rVV10", "starting_structure": "a measured one from the Crystallography Open Database"}, "ground_state": {"method": "r²SCAN+rVV10", "program": "dft", "energy_above_hull_meV_per_atom": 166, "magnetic_order": "none"}, "notes_on_the_results": {"notes": ["Electrons, whose edge lies at the zone-boundary point k = (0.5, 0, −0.5): 7.28 mₑ along a, 13.4 along b and 410 normal to the ab plane, with a harmonic mean of 14.0. Their density-of-states mass, with all bands and valleys, is 8.19 mₑ. At the edge's own wavevector, the next band lies 0.23 eV higher. Among the states within 0.1 eV of the edge, that vertical distance falls to zero.", "HSE06 puts the valence top at zone-boundary point k = (0.5, 0, −0.5), so the holes' masses may differ from these."], "on_the_method": {"known_error": "We have no test on crystals of molecules or on bands as narrow as its electrons' and holes', whose masses depend strongly on the functional, and whose real carriers often hop as small polarons."}}, "run_times": {"this_property": ["r²SCAN+rVV10 single point with band energies, 6 runs (64 atoms, 18 k-points): from 11 s (bands at 2 k-points) to 98 s (bands at 320 k-points) on 16 vCPUs, summing to 5.5 min.", "BoltzTraP2, band interpolation and Boltzmann transport (64 atoms, 8 bands, 335 irreducible k-points): 4 s on 4 vCPUs (Intel Xeon).", "Together these used 89 vCPU-minutes."]}}